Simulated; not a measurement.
{"formula": "GeS", "space_group": "P6_3mc", "property": "Bader charges", "method": {"name": "r²SCAN+rVV10, with Bader's analysis of the density", "program": "our DFT code", "known_error": "In our tests on over 100 crystals, our DFT code's and VASP's mean charges of an element differed by 0.01 e in the median, and by about 0.3 e at most, in perchlorates, where our DFT code's match a calculation with all the electrons."}, "notes": ["A Bader charge is not an oxidation state: in a salt it's usually smaller, and in an alloy it also counts how the atoms share the space.", "Our own script averages the atoms' charges, and gives any maximum of the density on a bond between two like atoms of a non-metal or metalloid to those atoms."], "caution": "The crystal's structure or ground state is in some doubt; see the notes after the results.", "structure": {"cell": {"a": 3.485, "c": 8.922}, "sites": [["Ge", "2a", 0, 0, 0], ["S", "2b", "1/3", "2/3", 0.1505]], "relaxed_in": "r²SCAN+rVV10", "starting_structure": "a calculated one from the Alexandria database"}, "values": {"mean_charges_e": {"Ge": 0.81, "S": -0.81}, "mean_basin_volumes_Å3": {"Ge": 21.2, "S": 25.8}}, "ground_state": {"method": "r²SCAN+rVV10", "program": "our DFT code", "energy_above_hull_meV_per_atom": 85, "magnetic_order": "none"}, "notes_on_the_results": {"notes": ["The remaining notes are on the crystal's structure and ground state.", "Another structure of this formula, a measured one (COD 2107064) in space group Pnma, lies 65 meV per atom below the crystal.", "At its size, the gap in r²SCAN+rVV10 is typically 20 to 40% too narrow, by our tests, and can be under half the real one."]}, "run_times": {"this_property": ["Our DFT code, r²SCAN+rVV10 single point with Bader charges (4 atoms, 605 k-points): 11 s on 4 vCPUs (AMD EPYC)."]}}